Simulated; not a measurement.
{"formula": "SbO2", "space_group": "C2/c", "property": "point defect", "of": {"defect": "Sb vacancy", "site_is_one_of": [["Sb", "4c", 0.25, 0.25, 0], ["Sb", "4e", 0, 0.2124, 0.25]]}, "method": {"name": "HSE06 supercell at one k-point, with the atoms held where r²SCAN left them after a search in PBEsol, and corrected for its size", "program": "VASP 6.6.1, with our DFT code for the band gap and the permittivities, and pydefect 0.10.1 for the correction", "known_error": "This sort of defect wasn't checked systematically, but donors' levels deeper than 0.1 eV were 0.3 eV from measured ones on average, and anion vacancies' 0.5 eV; it binds localised holes less deeply than our study in r²SCAN, by up to 2 eV in the widest gaps."}, "notes": ["Charges from +3 to −3 were calculated, in a supercell of 72 atoms whose images lie 10.2 Å apart. There, at one mean-value k-point, away from Γ, VASP relaxed 23 defect structures with PBEsol, and then, with r²SCAN, the best at each charge that the defect held. A relaxation stops, often at its first step in the second functional, once it is predicted to gain under 4 meV more in the first or 8 meV in the second, and that gain is counted. One that runs out of steps may have up to 50 meV left. The size correction (after Kumagai and Oba) uses a static permittivity of 12 to 31 by axis.", "The remaining notes are on the crystal's structure and ground state.", "The gap in r²SCAN is typically 20 to 30% too narrow, by our tests."], "caution": "Some of these results are doubtful; see the notes after them.", "structure": {"cell": {"a": 12.127, "b": 4.864, "c": 5.406, "beta": 104.21}, "sites": [["Sb", "4c", 0.25, 0.25, 0], ["Sb", "4e", 0, 0.2124, 0.25], ["O", "8f", 0.0938, 0.0876, 0.9657], ["O", "8f", 0.1924, 0.4483, 0.6761]], "relaxed_in": "r²SCAN", "starting_structure": "a measured one from the Crystallography Open Database"}, "values": {"stable_charges": null, "transition_levels": null}, "ground_state": {"method": "r²SCAN", "program": "our DFT code", "energy_above_hull_meV_per_atom": 0, "magnetic_order": "none"}, "notes_on_the_results": {"notes": ["VASP then ran HSE06 on five of the defect's structures and on the perfect cell, with the atoms held. Those are the states that were stable in r²SCAN or might become so, and the hybrid hasn't tested any other charge. The valence-band top is the perfect cell's highest level, moved by r²SCAN's step from its k-point to the true top, and the gap of 3.5 eV is HSE06's by our DFT code. These values leave out spin–orbit coupling, which hardly changes the ground state's gap.", "Its levels in HSE06 aren't settled, since not every run finished soundly.", "Counting from the valence-band top, the study from r²SCAN's energies, in the same gap, has (+1/−2) unsettled at 0.43 eV; (−2/−3) at 1.45 eV. That study's energy at a charge of −2 isn't plain r²SCAN's, whose self-interaction tends to spread a carrier. The trapped hole's energy is taken from its orbital, as calculated in the same structure without that carrier. Not all of that study's levels are settled.", "These further numbers aren't settled. By HSE06's own states, at +1, 0, −2 and −3, (+1/−2) lies 0.60 eV above the valence-band top, and (−2/−3) lies 1.14 eV above the valence-band top."]}, "run_times": {"this_property": ["Our DFT code, r²SCAN single point (12 atoms, 60 k-points): 4 s on 4 vCPUs (AMD EPYC).", "Our DFT code, HSE06 single point with band energies (12 atoms, 60 k-points, bands at 3 k-points): 2.5 min on 16 vCPUs (Intel Xeon).", "Our DFT code, r²SCAN single point with band energies (12 atoms, 120 k-points, bands at 4 k-points): 8 s on 4 vCPUs (AMD EPYC).", "Our DFT code, r²SCAN DFPT Γ-point phonons, permittivity and Born charges with their ground state (12 atoms, 100 k-points, further k-points of its own for the field's response): 26 s on 16 vCPUs (AMD EPYC).", "pydefect, finite-size charge corrections, 36 runs: 1 to 3 s each on 4 vCPUs (AMD EPYC), summing to 53 s.", "Its runs, timed or not, include those on the perfect crystal, and the semilocal search for the defect's structures."]}}